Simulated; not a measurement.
{"formula": "HfH2S", "space_group": "R3m", "property": "elastic stiffness", "method": {"name": "r²SCAN, from the stresses under strains of about 1% with the atoms relaxed, at 0 K", "program": "dft", "known_error": "In our tests of r²SCAN on semiconductors and insulators without moments, the bulk modulus was typically 6% from the measured one (167 crystals), and the shear modulus 4%, mostly too high (57)."}, "notes": ["The constants are the independent ones, in Voigt's notation, with x along a and y in the plane of a and b.", "The first three moduli are a polycrystal's, as Hill's means of Reuss's and Voigt's bounds, and they give the sound speeds and the Debye temperature. The hydrostatic bulk modulus is a single crystal's, in the limit of zero pressure. The minimum conductivity is Cahill's estimate of what vibrations alone would carry in the same solid fully disordered, at high temperature, and isn't the crystal's.", "An elastically stable crystal can still have unstable vibrations.", "The values leave out spin–orbit coupling."], "structure": {"cell": {"a": 3.417, "c": 12.996}, "sites": [["Hf", "3a", 0, 0, 0], ["H", "3a", 0, 0, 0.3091], ["H", "3a", 0, 0, 0.6067], ["S", "3a", 0, 0, 0.7957]], "relaxed_in": "r²SCAN", "starting_structure": "a calculated one from the Open Quantum Materials Database"}, "values": {"bulk_modulus_GPa": 128, "shear_modulus_GPa": 86.0, "young_modulus_GPa": 211, "poisson_ratio": 0.23, "elastically_stable": true, "elastic_constants_GPa": {"C11": 269, "C12": 79.9, "C13": 45.3, "C33": 275, "C44": 68.1, "C14": 13.2}, "density_g_per_cm3": 8.06, "hydrostatic_bulk_modulus_GPa": 128, "bulk_modulus_bounds_GPa": [128, 128], "shear_modulus_bounds_GPa": [82.9, 89.1], "universal_anisotropy_index": 0.37, "bulk_over_shear_modulus": 1.49, "young_moduli_along_x_y_z_GPa": [238, 238, 263], "linear_compressibilities_along_x_y_z_per_TPa": [2.5, 2.5, 2.81], "longitudinal_sound_speed_km_per_s": 5.49, "transverse_sound_speed_km_per_s": 3.27, "mean_sound_speed_km_per_s": 3.62, "debye_temperature_K": 485, "minimum_lattice_thermal_conductivity_W_per_m_K": 1.4}, "ground_state": {"method": "r²SCAN", "program": "dft", "energy_above_hull_meV_per_atom": 0, "magnetic_order": "none"}, "notes_on_the_results": {"notes": ["The remaining notes are on the crystal's structure and ground state.", "At its size, the gap in r²SCAN is typically 20 to 40% too narrow, by our tests, and can be under half the real one."]}, "run_times": {"this_property": ["r²SCAN relaxation in a fixed cell for the elastic constants, 4 runs (4 atoms, 1,372 k-points, 4 steps): 21 to 26 s each on 16 vCPUs (Intel Xeon), summing to 90 s."]}}